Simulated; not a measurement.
{"formula": "YbSe2", "space_group": "P4/nmm", "property": "surface energy and work function", "of": {"face": "(0 0 1)", "termination": "Se, with Yb at 0.67 Å beneath it as cut"}, "method": {"name": "r²SCAN on a slab", "program": "dft", "known_error": "In our r²SCAN tests on four faces of Fe and Ni, work functions were 0.25 to 1.0 eV too low, and Fe's mean surface energy matched measurement; other magnets' are untested."}, "notes": ["The slab was started in the crystal's magnetic order, and no other was tried at the face.", "Its f electrons can settle in other orbitals than the crystal's, which isn't checked directly. In our tests that moved a metal's surface energy by about 0.1 J/m², and made an oxide's far too high.", "The surface stress is rough: in our test on one face of a metal, it went from 0.8 to 1.9 N/m with the mesh and the thickness.", "The moments are sizes, for each element's outermost atoms, however deep those lie. Each is within a sphere whose radius is about 0.4 of its atom's shortest bond, so a change in that bond at the face changes the value by that alone.", "The cut breaks 12.6 Yb–Se (2.96 Å) bonds per nm², for the two new faces together.", "The slab is bare and stoichiometric. A learned potential (PET-OMat) chose its cut and starting positions, from which r²SCAN relaxed it. A reconstruction may have been missed, and no other thickness was tried.", "The values leave out spin–orbit coupling.", "The remaining notes are on the crystal's structure and ground state.", "r²SCAN binds trivalent Yb too weakly, by about 0.6 eV for each Yb atom beyond its usual error, and divalent YbCl₂ by 0.4, in our tests against measurement. It also puts Yb's filled 4f levels too high, which narrows the gap of a compound of divalent Yb or closes it.", "r²SCAN can give a metal moments that are too large, or that the real one lacks, and can choose the wrong order."], "caution": "The crystal's structure or ground state is in some doubt; see the notes after the results.", "structure": {"origin_choice": 2, "cell": {"a": 3.977, "c": 8.625}, "sites": [["Yb", "2c", 0.25, 0.25, 0.2897], ["Se", "2a", 0.75, 0.25, 0], ["Se", "2c", 0.25, 0.25, 0.6331]], "relaxed_in": "r²SCAN", "starting_structure": "a calculated one from the Materials Project", "slab": {"atoms": 12, "thickness_A": 17.3, "surface_cell": {"a": 3.96, "b": 3.99, "gamma": 90.0}}}, "values": {"surface_energy_J_per_m2": 0.46, "work_function_eV": 5.96, "tensile_surface_stress_averaged_over_directions_N_per_m": 2.2, "outer_atoms_move_out_from_slab_middle_A": {"Se": 0.1}, "moment_within_spheres_of_topmost_atoms_μB": {"Yb": 0.52}, "their_moment_within_spheres_in_the_crystal_μB": {"Yb": 0.53}}, "ground_state": {"method": "r²SCAN", "program": "dft", "energy_above_hull_meV_per_atom": 40, "magnetic_order": "ferromagnetic", "kind_of_order_is_decided_in_this_method": false}, "notes_on_the_results": {"notes": ["The remaining notes are on the crystal's structure and ground state.", "Learned potentials relaxed some other structures of this formula and put them higher, and DFT didn't calculate them, so one may still be lower.", "A distortion to a lower symmetry strains the crystal by up to 0.4%, which is averaged out in the structure that is given.", "With an open 4f shell on Yb, the crystal may really have a gap: in our tests r²SCAN left none in NaYbS₂, to which HSE06 gave 2.2 eV.", "Spin–orbit coupling takes the ground state's density of states at the Fermi level from 1.48 to 2.84 per eV per atom. So large a change may come from a sharp peak, and is then unreliable.", "Spin–orbit coupling takes the ground state's largest spin moment from 0.53 to 0.34 μB."]}, "run_times": {"this_property": ["The learned potential PET-OMat, first guess at the structure, which DFT may not use (6 atoms): 9 s on 4 vCPUs (Intel Xeon).", "The learned potential PET-OMat, screening and relaxations of candidate slabs, 3 runs (at most 96 atoms): from 27 s (1 face) to 3.3 min (13 faces) on 16 vCPUs (AMD EPYC), summing to 4.5 min.", "r²SCAN relaxation in a fixed cell, 4 runs (spin-polarised, cell with vacuum): from 36 s (12 atoms, 100 k-points, 4 steps) to 13 min (36 atoms, 20 k-points, 18 steps) on 16 vCPUs (AMD EPYC), summing to 18 min.", "r²SCAN single point, 8 runs (spin-polarised): from 27 s (6 atoms, 1,666 k-points) to 3.3 min (36 atoms, 42 k-points, cell with vacuum) on 16 vCPUs (AMD EPYC), summing to 11 min.", "Together these used 9.1 vCPU-hours.", "These runs were for 4 cuts of its faces together."]}}